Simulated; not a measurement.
{"formula": "Cs2RbVF6", "space_group": "R-3m", "property": "band gap", "method": {"name": "HSE06, without phonons or spin–orbit coupling", "program": "dft", "known_error": "In our tests on 44 magnetic insulators of 3d metals, HSE06 missed the measured gap, mostly an edge of absorption, by 0.7 eV on average, and was usually too wide."}, "notes": ["The least direct gap is taken within one spin.", "Excitations within a partly filled d shell can absorb light far below this gap.", "Coordinates of k are in the reciprocal axes of the conventional cell.", "The remaining notes are on the crystal's structure and ground state.", "r²SCAN+U can choose the wrong magnetic order, or give one to a crystal that really has none.", "With a U, an order of the d orbitals can distort a crystal far more than it really does."], "caution": "The crystal's structure or ground state is in some doubt; see the notes after the results.", "values": {"band_gap_eV": 3.69, "gap_type": "indirect", "valence_top_at": "zone-boundary point k = (0, 0.5, 1)", "conduction_bottom_at": "Γ", "least_direct_gap_eV": 3.73, "least_direct_gap_at": "Γ", "sizes_of_the_largest_moments_within_atomic_spheres_μB": {"V": 1.55}}, "structure": {"cell": {"a": 6.51, "c": 16.074}, "sites": [["Cs", "6c", 0, 0, 0.2489], ["Rb", "3a", 0, 0, 0], ["V", "3b", 0, 0, 0.5], ["F", "18h", 0.141, 0.859, 0.5701]], "relaxed_in": "r²SCAN+U (U = 1 eV on V)", "starting_structure": "a calculated one from the Alexandria database"}, "ground_state": {"method": "r²SCAN+U", "program": "dft", "energy_above_hull_meV_per_atom": 0, "band_gap_eV": 1.87, "magnetic_order": "ferromagnetic", "kind_of_order_is_decided_in_this_method": false}, "notes_on_the_results": {"notes": ["Both edges belong to the majority spin.", "The remaining notes are on the crystal's structure and ground state.", "The crystal's structure is within 0.1 Å of space group Fm-3m.", "The crystal's relaxation began in space group R-3 with 10 atoms in the primitive cell, and ended within 0.03 Å of the higher symmetry of space group R-3m.", "The magnetic order is undecided, since the lowest states are too close to rank with confidence."]}, "run_times": {"this_property": ["HSE06 single point with band energies (10 atoms, 60 k-points, bands at 6 k-points, spin-polarised): 35 s on 16 vCPUs (AMD EPYC)."]}}